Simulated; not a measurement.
{"formula": "Li5PuSe4", "space_group": "Immm", "property": "band gap", "method": {"name": "HSE06, without phonons or spin–orbit coupling", "program": "dft", "known_error": "We have no test on such magnets, and in our tests on four magnetic dioxides of actinides HSE06 missed the measured gap by 0.3 eV on average."}, "notes": ["Whether the gap is direct is judged in the zone of the magnetic cell, which is twice as large as the crystal's primitive cell and folds its bands.", "Spin–orbit coupling, which is left out, splits a partly filled f shell, and may change this gap markedly.", "The remaining notes are on the crystal's structure and ground state.", "A partly filled 5f shell has several states in r²SCAN, and a calculation can end in one that is up to 0.1 eV per atom above the lowest, with another gap and another ranking of the magnetic orders.", "r²SCAN puts the filled 5f levels of plutonium too high and the empty ones too low, so the real gap may be much wider than r²SCAN's.", "r²SCAN can choose the wrong magnetic order, or give one to a crystal that really has none."], "caution": "The crystal's structure or ground state is in some doubt; see the notes after the results.", "values": {"band_gap_eV": 2.84, "gap_type": "direct", "least_direct_gap_eV": 2.84, "band_gap_with_spin_orbit_eV": null}, "structure": {"cell": {"a": 4.162, "b": 7.476, "c": 14.02}, "sites": [["Li", "2a", 0, 0, 0], ["Li", "8l", 0, 0.2078, 0.3201], ["Pu", "2d", 0.5, 0, 0.5], ["Se", "4h", 0, 0.2675, 0.5], ["Se", "4j", 0.5, 0, 0.2872]], "relaxed_in": "r²SCAN", "starting_structure": "a calculated one from the Alexandria database"}, "ground_state": {"method": "r²SCAN", "program": "dft", "energy_above_hull_meV_per_atom": 39, "band_gap_eV": 1.04, "band_gap_with_spin_orbit_eV": 0.75, "magnetic_order": "antiferromagnetic"}, "notes_on_the_results": {"notes": ["HSE06 with spin–orbit coupling isn't set up here for magnets. The change that the coupling makes in r²SCAN would leave a gap of 2.55 eV, but what it does to this partly filled shell there needn't hold in HSE06.", "The remaining notes are on the crystal's structure and ground state.", "The ground state's moments on plutonium are the spins alone, without the orbital moments that spin–orbit coupling brings. The real moments on plutonium, and their order, may be quite different, or they may vanish."]}, "run_times": {"this_property": ["HSE06 single point with band energies, 2 runs (20 atoms, 20 k-points, bands at 4 k-points, spin-polarised): 7.9 to 12 min each on 16 vCPUs (Intel Xeon).", "PBEsol+U single point, 2 runs (20 atoms, 6 k-points, spin-polarised): 8 to 23 s each on 4 vCPUs.", "PBEsol+U search for the lowest filling of the orbitals (20 atoms, 6 k-points, spin-polarised, light settings): 3.2 min on 4 vCPUs (Intel Xeon).", "Together these used 5.5 vCPU-hours."]}}